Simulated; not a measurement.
{"formula": "MgNi2F6", "space_group": "P-31m", "property": "relaxed structure and formation energy", "method": {"name": "r²SCAN+U (U = 2.4 eV on Ni)", "program": "dft", "known_error": "On oxides and halides with a U in our tests, it missed measured formation enthalpies by 0.03 eV per atom and volumes by 1% on average. Its competing phases and elements may have used any of our builds. Put on one zero, their energies agreed within 0.13 meV per atom in nine of ten, but about one magnetic run in fifty ended in another state."}, "notes": ["A learned potential took the relaxation's first steps, and DFT finished it. No distortion of lower symmetry was looked for, except any that an order of spins or orbitals brings, so the crystal may be unstable against one.", "The hull is built from a list of measured and predicted phases of these elements, in the same method. Most of those were relaxed by a learned potential and then loosely by DFT, which in a few left the potential's cell as it was.", "The energies of the metals with a U, and of O₂, F₂ and Cl₂, each have a shift that is fitted to measured formation enthalpies.", "In our tests on fluorides of Cr and Co, the method favoured the metal's higher valence by about 0.2 eV per metal atom, which bears on the energy above the hull.", "The formation energy is relative to hcp Mg, Ni's fitted energy and F₂'s fitted energy.", "Our list of phases has no other structure of this formula, so none was compared.", "Its gap is called direct or indirect in the zone of the magnetic cell, which is twice as large as the crystal's primitive cell and folds its bands.", "In our tests on five chlorides and bromides, the gap in r²SCAN with a U was up to 1.5 eV too narrow. We have tested no fluoride, whose gap may be several eV too narrow.", "r²SCAN+U can choose the wrong magnetic order, or give one to a crystal that really has none."], "caution": "Some of these results are doubtful; see the notes after them.", "structure": {"cell": {"a": 5.041, "c": 4.436}, "sites": [["Mg", "1a", 0, 0, 0], ["Ni", "2d", "1/3", "2/3", 0.5], ["F", "6k", 0.3305, 0, 0.2554]], "relaxed_in": "r²SCAN+U (U = 2.4 eV on Ni)", "before_relaxation": {"source": "a calculated one from the Alexandria database", "space_group": "P-31m", "cell": {"a": 5.098, "c": 4.486}, "sites": [["Mg", "1a", 0, 0, 0], ["Ni", "2d", "1/3", "2/3", 0.5], ["F", "6k", 0.331, 0, 0.2565]]}}, "values": {"formation_energy_eV_per_atom": -2.795, "energy_above_hull_meV_per_atom": 28, "band_gap_eV": 5.29, "gap_is_direct": false, "least_direct_gap_eV": 5.31, "density_g_per_cm3": 4.35, "volume_Å3_per_atom": 10.85, "magnetic_order": "antiferromagnetic", "kind_of_order_is_decided_in_this_method": false, "net_moment_μB_per_formula_unit": 0.0, "dimensions_of_bonding": 3, "is_polar": false, "nearest_neighbours_Å": {"Mg–F": 2.01, "Ni–F": 2.01}, "neighbours": {"Mg": "6 F at 2.01 Å [MgF₆ octahedron]", "Ni": "6 F at 2.01 Å [NiF₆ octahedron, angles 86 to 94°]", "F": "2 Ni at 2.01 Å and 1 Mg at 2.01 Å"}, "shortest_distances_of_other_pairs_Å": {"Ni–Ni": 2.91, "Mg–Ni": 3.66}, "lowest_mixture_of_other_formulas": [{"formula": "NiF2", "space_group": "P4_2/mnm", "share_of_atoms": 0.667, "formation_energy_eV_per_atom": -2.309, "structure_is_from": "the Materials Project"}, {"formula": "MgF2", "space_group": "P4_2/mnm", "share_of_atoms": 0.333, "formation_energy_eV_per_atom": -3.849, "structure_is_from": "the Materials Project"}], "energy_above_that_mixture_meV_per_atom": 28}, "notes_on_the_results": {"notes": ["Through its 6 F, Mg shares corners with 12 Ni. Through its 6 F, Ni shares edges with 3 Ni, and corners with 6 Mg.", "The relaxed crystal is itself among the listed phases, one from Alexandria.", "The magnetic order is undecided, since the lowest states are too close to rank with confidence.", "The gap depends on the order: in r²SCAN+U and on the same k-points, another state, with a net moment of 4.0 μB per formula unit, has a gap that is 0.15 eV narrower.", "Occupations of the d shells' natural orbitals, out of 1 for each spin, with U = 2.4 eV on Ni: Ni, majority 1.00 × 5 and minority 1.00 × 3, 0.10 × 2."]}, "run_times": {"relaxation_and_ground_state": ["The learned potential PET-OMat, first guess at the structure, which DFT may not use (9 atoms): 12 s on 4 vCPUs (Intel Xeon).", "r²SCAN+U single point, 14 runs: from 6 s (9 atoms, 96 k-points, spin-polarised, light settings) to 27 s (18 atoms, 320 k-points, spin-polarised) on 4 vCPUs, summing to 2.7 min.", "r²SCAN+U single point (36 atoms, 24 k-points, spin-polarised, light settings): 9 s on 16 vCPUs (Intel Xeon).", "r²SCAN+U relaxation (9 atoms, 96 k-points, spin-polarised, 5 steps): 7 s on 4 vCPUs (AMD EPYC 9R45).", "r²SCAN+U single point with band energies, 2 runs (18 atoms, 320 k-points, spin-polarised): 24 s (bands at 19 k-points) and 36 s (bands at 51 k-points) on 4 vCPUs (Intel Xeon 6975P-C).", "Together these used 19 vCPU-minutes."]}}